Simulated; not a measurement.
{"formula": "Mg6ZnIn12", "space_group": "R-3", "property": "Bader charges", "method": {"name": "r²SCAN, with Bader's analysis of the density", "program": "our DFT code", "known_error": "In our tests on over 100 crystals, our DFT code's and VASP's mean charges of an element differed by 0.01 e in the median, and by about 0.3 e at most, in perchlorates, where our DFT code's match a calculation with all the electrons."}, "notes": ["A Bader charge is not an oxidation state: in a salt it's usually smaller, and in an alloy it also counts how the atoms share the space.", "Our own script averages the atoms' charges, and gives any maximum of the density on a bond between two like atoms of a non-metal or metalloid to those atoms.", "Electrons between the atoms, as in an electride, count as an atom's unless the density has a maximum there."], "values": {"mean_charges_e": {"Mg": 1.44, "Zn": -1.08, "In": -0.63}, "mean_basin_volumes_Å3": {"Mg": 8.1, "Zn": 25.8, "In": 31.7}}, "structure": {"cell": {"a": 10.722, "c": 13.707}, "sites": [["Mg", "18f", 0.0299, 0.4332, 0.707], ["Zn", "3a", 0, 0, 0], ["In", "18f", 0.0312, 0.1854, 0.8238], ["In", "18f", 0.0537, 0.8541, 0.4039]], "relaxed_in": "r²SCAN", "starting_structure": "a calculated one from the Alexandria database"}, "ground_state": {"method": "r²SCAN", "program": "our DFT code", "energy_above_hull_meV_per_atom": 70, "magnetic_order": "none"}, "run_times": {"this_property": ["Our DFT code, r²SCAN single point with Bader charges (19 atoms, 200 k-points): 30 s on 16 vCPUs (Intel Xeon)."]}}